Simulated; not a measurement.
{"formula": "Sr9Ni7O21", "space_group": "P1", "property": "band gap", "method": {"name": "HSE06, without phonons or spin–orbit coupling", "program": "dft", "known_error": "In our tests on 44 magnetic insulators of 3d metals, HSE06 missed the measured gap, mostly an edge of absorption, by 0.7 eV on average, and was usually too wide."}, "notes": ["The least direct gap is taken within one spin.", "Excitations within a partly filled d shell can absorb light far below this gap.", "Coordinates of k are in the reciprocal axes of the conventional cell.", "The remaining notes are on the crystal's structure and ground state.", "r²SCAN+U can choose the wrong magnetic order, or give one to a crystal that really has none."], "caution": "The crystal's structure or ground state is in some doubt; see the notes after the results.", "structure": {"cell": {"a": 9.481, "b": 9.503, "c": 13.085, "alpha": 89.96, "beta": 111.18, "gamma": 119.89}, "sites": [["Sr", "1a", 0, 0, 0], ["Sr", "1a", 0.0056, 0.1782, 0.5025], ["Sr", "1a", 0.1083, 0.5365, 0.6677], ["Sr", "1a", 0.1092, 0.7479, 0.1675], ["Sr", "1a", 0.197, 0.1197, 0.3321], ["Sr", "1a", 0.1989, 0.2615, 0.8356], ["Sr", "1a", 0.3198, 0.8234, 0.5015], ["Sr", "1a", 0.3278, 0.6719, 0.9977], ["Sr", "1a", 0.4556, 0.39, 0.1615], ["Sr", "1a", 0.4612, 0.2507, 0.6655], ["Sr", "1a", 0.5412, 0.9685, 0.8352], ["Sr", "1a", 0.5463, 0.7574, 0.3351], ["Sr", "1a", 0.6485, 0.3316, 0.0007], ["Sr", "1a", 0.6603, 0.5032, 0.4996], ["Sr", "1a", 0.7395, 0.8879, 0.6621], ["Sr", "1a", 0.7476, 0.0412, 0.1693], ["Sr", "1a", 0.9075, 0.4698, 0.3382], ["Sr", "1a", 0.9141, 0.612, 0.8364], ["Ni", "1a", 0.1065, 0.3922, 0.1749], ["Ni", "1a", 0.1061, 0.9525, 0.6757], ["Ni", "1a", 0.2543, 0.9578, 0.8947], ["Ni", "1a", 0.2621, 0.4695, 0.3977], ["Ni", "1a", 0.3931, 0.5286, 0.6068], ["Ni", "1a", 0.3937, 0.037, 0.1035], ["Ni", "1a", 0.5416, 0.1087, 0.326], ["Ni", "1a", 0.6065, 0.6743, 0.8258], ["Ni", "1a", 0.6832, 0.6778, 0.0451], ["Ni", "1a", 0.6866, 0.1793, 0.5448], ["Ni", "1a", 0.823, 0.2481, 0.7506], ["Ni", "1a", 0.8302, 0.7595, 0.2507], ["Ni", "1a", 0.9581, 0.3166, 0.9564], ["Ni", "1a", 0.9653, 0.813, 0.4564], ["O", "1a", 0.0175, 0.6685, 0.5237], ["O", "1a", 0.0326, 0.9223, 0.7966], ["O", "1a", 0.0491, 0.5156, 0.0454], ["O", "1a", 0.0414, 0.2816, 0.3049], ["O", "1a", 0.0497, 0.4208, 0.8486], ["O", "1a", 0.054, 0.8039, 0.3474], ["O", "1a", 0.1529, 0.3144, 0.0492], ["O", "1a", 0.1747, 0.8496, 1.0006], ["O", "1a", 0.176, 0.9959, 0.5552], ["O", "1a", 0.1801, 0.4997, 0.5019], ["O", "1a", 0.2, 0.5993, 0.3079], ["O", "1a", 0.2132, 0.7666, 0.8187], ["O", "1a", 0.2767, 0.3802, 0.6828], ["O", "1a", 0.2947, 0.067, 0.194], ["O", "1a", 0.3185, 0.1453, 0.9959], ["O", "1a", 0.3325, 0.3525, 0.5005], ["O", "1a", 0.3386, 0.0861, 0.7969], ["O", "1a", 0.3592, 0.4404, 0.305], ["O", "1a", 0.4541, 0.715, 0.7037], ["O", "1a", 0.4581, 0.9119, 0.1981], ["O", "1a", 0.4725, 0.4816, 0.9769], ["O", "1a", 0.4896, 0.1804, 0.454], ["O", "1a", 0.4764, 1.0029, 1.0007], ["O", "1a", 0.4808, 0.6515, 0.5038], ["O", "1a", 0.5955, 0.0737, 0.6531], ["O", "1a", 0.6067, 0.7147, 0.154], ["O", "1a", 0.6096, 0.7882, 0.9456], ["O", "1a", 0.5969, 0.981, 0.4572], ["O", "1a", 0.6129, 0.2279, 0.1939], ["O", "1a", 0.6188, 0.573, 0.7057], ["O", "1a", 0.7445, 0.3012, 0.848], ["O", "1a", 0.7459, 0.6308, 0.3467], ["O", "1a", 0.7792, 0.3792, 0.6525], ["O", "1a", 0.7715, 0.651, 0.9476], ["O", "1a", 0.7909, 0.2811, 0.4516], ["O", "1a", 0.7801, 0.58, 0.1544], ["O", "1a", 0.8497, 0.212, 0.0466], ["O", "1a", 0.8677, 0.1184, 0.8487], ["O", "1a", 0.8763, 0.8345, 0.5547], ["O", "1a", 0.8825, 0.9357, 0.3511], ["O", "1a", 0.8994, 0.1957, 0.6527], ["O", "1a", 0.9078, 0.8828, 0.1503]], "relaxed_in": "r²SCAN+U (U = 2.4 eV on Ni)", "starting_structure": "a calculated one from the Materials Project"}, "values": {"band_gap_eV": 2.58, "gap_type": "between opposite spins", "valence_top_at": "zone-boundary point k = (0.5, 0, 0)", "conduction_bottom_at": "Γ", "least_direct_gap_eV": 2.6, "least_direct_gap_at": "Γ", "sizes_of_the_largest_moments_within_atomic_spheres_μB": {"Ni": 1.69}}, "ground_state": {"method": "r²SCAN+U", "program": "dft", "energy_above_hull_meV_per_atom": 10, "band_gap_eV": 1.38, "magnetic_order": "ferromagnetic", "kind_of_order_is_decided_in_this_method": false}, "notes_on_the_results": {"notes": ["The valence top is in the majority spin, and the conduction bottom in the other.", "The remaining notes are on the crystal's structure and ground state.", "Started from a learned potential's guess instead, DFT relaxes the crystal into another form, with space group P1 and 12.56 Å³ per atom, which is 8 meV per atom lower, and which the energy above the hull doesn't count.", "The magnetic order is undecided, since the lowest states are too close to rank with confidence."]}, "run_times": {"this_property": ["HSE06 single point with band energies (74 atoms, 4 k-points, bands at 6 k-points, spin-polarised): 9.0 min on 32 vCPUs (Intel Xeon)."]}}